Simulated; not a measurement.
{"formula": "TlFeSe2", "space_group": "C2/m", "property": "electric field gradients and quadrupole couplings", "method": {"name": "r²SCAN+rVV10", "program": "dft", "known_error": "In our tests on 74 crystals, none a known magnet or with a U, 83 quadrupole couplings lay typically 10% from the measured ones, but small ones can be far off, and in four salts with nearly degenerate d orbitals Fe's Mössbauer splittings were mostly 1.6 to 3 times too large."}, "notes": ["The gradients are for atoms at rest. Vzz is the tensor's principal value of largest size. A site's number counts its element's sites in the structure's order.", "Spin–orbit coupling is left out, which can move the gradients at and beside Tl. In our tests it moved some heavy elements' by next to nothing, and Bi's in Bi₂Se₃ by over half.", "We haven't compared a gradient at Tl with measurement, so the known error doesn't cover it.", "The gradients are those of the magnetic state, whose order, uneven filling of the orbitals or slight distortion can give a site a gradient or an asymmetry that the structure's symmetry forbids. Where it makes a site's atoms differ, the largest is given.", "The remaining notes are on the crystal's structure and ground state.", "r²SCAN's large moments can open a gap in a chalcogenide or pnictide of Fe, Co or Ni that is really a metal, as FeSe is, though a real gap may also be over twice as wide.", "r²SCAN+rVV10 can choose the wrong magnetic order, or give one to a crystal that really has none."], "caution": "Some of these results are doubtful; see the notes after them.", "values": {"sites": {"Tl": {"Vzz_1e21_V_per_m2": 5.6, "asymmetry": 0.92}, "Fe": {"Vzz_1e21_V_per_m2": -1.79, "asymmetry": 0.33, "Vzz_axis": "along b"}, "Se1": {"Vzz_1e21_V_per_m2": -7.74, "asymmetry": 0.21}, "Se2": {"Vzz_1e21_V_per_m2": -6.28, "asymmetry": 0.51}}}, "structure": {"cell": {"a": 12.041, "b": 5.539, "c": 7.12, "beta": 119.16}, "sites": [["Tl", "4i", 0.1744, 0, 0.632], ["Fe", "4g", 0, 0.2486, 0], ["Se", "4i", 0.1771, 0, 0.0895], ["Se", "4i", 0.4592, 0, 0.7075]], "relaxed_in": "r²SCAN+rVV10", "starting_structure": "a measured one from the Crystallography Open Database"}, "ground_state": {"method": "r²SCAN+rVV10", "program": "dft", "energy_above_hull_meV_per_atom": 0, "magnetic_order": "antiferromagnetic"}, "notes_on_the_results": {"notes": ["By Löwdin's projections, Fe's d orbitals hold 6.44 electrons, and dxy + dx²−y² − (dxz + dyz)/2 − dz² is −0.01, with z along the axis of Vzz. These counts move charge from anions to cations, so they compare only between sites with like neighbours, and to about 0.03 electron. A positive imbalance makes Vzz more positive, but uneven p orbitals, which aren't counted, often outweigh it.", "Where the asymmetry is near 1, Vzz's sign and axis say little."]}, "run_times": {"this_property": ["r²SCAN+rVV10 single point with electric field gradients (16 atoms, 98 k-points, spin-polarised): 30 s on 16 vCPUs (AMD EPYC).", "r²SCAN+rVV10 single point (16 atoms, 98 k-points, spin-polarised): 41 s on 16 vCPUs (AMD EPYC).", "Together these used 19 vCPU-minutes."]}}